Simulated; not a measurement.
{"formula": "ScGaMoO6", "space_group": "P4_2nm", "property": "Pockels effect", "method": {"name": "r²SCAN perturbation theory for χ⁽²⁾, the Raman tensors, the Born charges and the vibrations at Γ, in a clamped cell at 0 K and at low optical frequency", "program": "The DFT code, with our own scripts for combining those by Veithen, Gonze and Ghosez's formula", "known_error": "In our tests on ten bulk crystals with gaps over 1.5 eV in r²SCAN, a main entry was typically 16% from the measured one and 0.6 to 1.3 times it, but three or four times off against films of AlN and GaN, and other entries were rougher."}, "notes": ["r is in Voigt's notation, with x, y and z along a, b and c. Symmetry gives the entries that aren't listed, and all change sign in the inverted crystal.", "Each largest value is over all polarisations of the light and directions of the field. The field's sense, which isn't given, is the one that makes r positive, and its parts' signs follow that.", "A field E changes the refractive index n by −n³rE/2.", "The remaining notes are on the crystal's structure and ground state.", "The gap in r²SCAN is typically 20 to 30% too narrow, by our tests."], "values": {"largest_r_pm_per_V": 8.98, "largest_n3r_pm_per_V": 130, "largest_n3r_over_the_permittivity_along_the_field_pm_per_V": 4.39, "of_the_largest_r": {"light_polarised": "along c", "field": "along c", "electrons_part_pm_per_V": 0.9, "ions_part_pm_per_V": 8.08, "clamped_permittivity_along_the_field": 29.6, "vibrations_that_give_most": [{"frequency_cm-1": 320, "part_pm_per_V": 3.66, "kinetic_energy": "60% on Sc and 26% on O"}, {"frequency_cm-1": 288, "part_pm_per_V": 3.27, "kinetic_energy": "66% on Ga and 31% on O"}, {"frequency_cm-1": 377, "part_pm_per_V": 1.46, "kinetic_energy": "59% on Mo, 22% on Sc and 19% on O"}]}, "r_pm_per_V": {"r33": 8.98, "r13": 1.78, "r51": -0.01}, "electrons_parts_pm_per_V": {"r33": 0.9, "r13": 0.67, "r51": 0.63}, "ions_parts_pm_per_V": {"r33": 8.08, "r13": 1.11, "r51": -0.64}, "refractive_indices_for_light_polarised": {"across c": 2.357, "along c": 2.435}}, "structure": {"cell": {"a": 4.673, "c": 9.076}, "sites": [["Sc", "2a", 0, 0, 0], ["Ga", "2a", 0, 0, 0.3288], ["Mo", "2a", 0, 0, 0.6659], ["O", "4c", 0.1852, 0.1852, 0.4994], ["O", "4c", 0.1992, 0.1992, 0.8124], ["O", "4c", 0.2069, 0.2069, 0.1706]], "relaxed_in": "r²SCAN", "starting_structure": "a calculated one from the Alexandria database"}, "ground_state": {"method": "r²SCAN", "program": "dft", "energy_above_hull_meV_per_atom": 87, "magnetic_order": "none"}, "notes_on_the_results": {"notes": ["The electrons' response keeps r²SCAN's own gap, which is about 1.9 eV on its k-mesh, though a mesh can miss the band edges. The cell is clamped, as above its acoustic resonances, so the part that a piezoelectric strain adds is left out.", "The product n³r is largest for about the same light and field as r.", "The ratio of n³r to the clamped permittivity along the field is largest for about the same light and field as r."]}, "run_times": {"this_property": ["r²SCAN DFPT Raman tensors and χ⁽²⁾ with their ground state (18 atoms, 75 k-points, further k-points of its own for the field's response): 69 s on 16 vCPUs (Intel Xeon).", "r²SCAN DFPT Γ-point phonons, permittivity and Born charges with their ground state (18 atoms, 64 k-points, further k-points of its own for the field's response): 83 s on 16 vCPUs (Intel Xeon).", "Together these used 41 vCPU-minutes."]}}